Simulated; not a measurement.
{"formula": "ZnFeIrO6", "space_group": "P-31c", "property": "a calculation that gave no result", "of": {"calculation": "the electrons' response", "settings": {"functional": "hse06"}}, "method": {"name": "the electrons' response in HSE06, for the crystal as relaxed in r²SCAN+U (U = 2.5 eV on Fe)", "program": "dft"}, "notes": ["The remaining notes are on the crystal's structure and ground state.", "The magnetic orders were compared without spin–orbit coupling, which is strong on Ir, and can change which is lowest.", "r²SCAN+U can choose the wrong magnetic order, or give one to a crystal that really has none."], "caution": "The crystal's structure or ground state is in some doubt; see the notes after the results.", "structure": {"cell": {"a": 5.008, "c": 8.799}, "sites": [["Zn", "2b", 0, 0, 0], ["Fe", "2c", "1/3", "2/3", 0.25], ["Ir", "2d", "2/3", "1/3", 0.25], ["O", "12i", 0.0035, 0.3527, 0.6318]], "relaxed_in": "r²SCAN+U (U = 2.5 eV on Fe)", "starting_structure": "a calculated one from the Alexandria database"}, "ground_state": {"method": "r²SCAN+U", "program": "dft", "energy_above_hull_meV_per_atom": 120, "magnetic_order": "antiferromagnetic", "kind_of_order_is_decided_in_this_method": false}, "notes_on_the_results": {"notes": ["The electrons settled in another magnetic state.", "The remaining notes are on the crystal's structure and ground state.", "The magnetic order is undecided, since the states that were compared may fill their orbitals differently.", "In its magnetic order, a distortion strains the crystal by up to 1.7% and shifts atoms by up to 0.08 Å, which is averaged out in the structure that is given.", "The ground state's band edges weren't searched for again with spin–orbit coupling, so its gap with that may be too wide.", "The crystal has moments on Ir, which has no U, and in our tests on such compounds so narrow a gap in r²SCAN+U was typically a seventh of HSE06's."]}, "run_times": {"this_calculation": ["HSE06 single point (36 atoms, 24 k-points, spin-polarised): 83 min on 16 vCPUs (AMD EPYC).", "HSE06 DFPT permittivity and Born charges with their ground state (36 atoms, 24 k-points, further k-points of its own for the field's response, spin-polarised): 18 min on 32 vCPUs (AMD EPYC).", "Together these used 32 vCPU-hours."]}}